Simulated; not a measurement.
{"formula": "C5H8N4O6", "space_group": "P-1", "property": "band gap under pressure", "method": {"name": "r²SCAN+rVV10, from cells of slightly less and more volume with the shape and atoms relaxed, at 0 K", "program": "dft", "known_error": "In our tests of r²SCAN on nine mostly stiff crystals without moments, the gap's dE/d ln V was on average 1.0 eV from the measured one and its dE/dP 7 meV per GPa, though a soft crystal's error per GPa can be many times that."}, "notes": ["Its molecules, chains or layers are only weakly bound to one another, so the modulus, and any slope per GPa, is rough.", "The remaining notes are on the crystal's structure and ground state.", "In a crystal of molecules, the gap in r²SCAN+rVV10 was typically 35 to 45% narrower than by G₀W₀ in our tests."], "caution": "Some of these results are doubtful; see the notes after them.", "values": {"gap_slope_with_pressure_meV_per_GPa": -55.1, "gap_slope_with_log_volume_eV": 0.93, "least_direct_gap_slope_with_log_volume_eV": 0.81, "hydrostatic_bulk_modulus_GPa": 16.8}, "structure": {"cell": {"a": 4.993, "b": 7.546, "c": 11.659, "alpha": 97.31, "beta": 98.15, "gamma": 106.15}, "sites": [["C", "2i", 0.013, 0.1104, 0.2131], ["C", "2i", 0.036, 0.9279, 0.1746], ["C", "2i", 0.1543, 0.1941, 0.9337], ["C", "2i", 0.3946, 0.1482, 0.3695], ["C", "2i", 0.4106, 0.9733, 0.3275], ["H", "2i", 0.189, 0.3451, 0.3446], ["H", "2i", 0.1708, 0.6852, 0.8028], ["H", "2i", 0.2291, 0.4291, 0.0385], ["H", "2i", 0.276, 0.6422, 0.1803], ["H", "2i", 0.3101, 0.8893, 0.9119], ["H", "2i", 0.4335, 0.0835, 0.629], ["H", "2i", 0.5048, 0.5404, 0.2163], ["H", "2i", 0.467, 0.7588, 0.5531], ["O", "2i", 0.0522, 0.2465, 0.5596], ["O", "2i", 0.1195, 0.3588, 0.9555], ["O", "2i", 0.1988, 0.5634, 0.416], ["O", "2i", 0.2176, 0.4996, 0.6921], ["O", "2i", 0.3223, 0.1378, 0.9955], ["O", "2i", 0.3289, 0.5268, 0.1625], ["N", "2i", 0.0244, 0.3918, 0.6109], ["N", "2i", 0.1702, 0.8156, 0.8385], ["N", "2i", 0.1984, 0.2115, 0.312], ["N", "2i", 0.2306, 0.867, 0.2313]], "relaxed_in": "r²SCAN+rVV10", "starting_structure": "a measured one from the Crystallography Open Database"}, "ground_state": {"method": "r²SCAN+rVV10", "program": "dft", "energy_above_hull_meV_per_atom": 311, "band_gap_eV": 2.34, "magnetic_order": "none"}, "notes_on_the_results": {"notes": ["With 2% less and more volume (steps of 0.02 in ln V), and the shape and atoms relaxed, the pressure changes by +0.36 and −0.31 GPa, which is a bulk modulus of 16.8 GPa. Each 1% of volume changes a by 0.66%, b by 0.12% and c by 0.34%, and the angles too.", "The r²SCAN+rVV10 gap changes by −19 meV when squeezed and by +18 meV when stretched, so dE/d ln V is 0.93 eV and dE/dP is −55.1 meV per GPa.", "The least direct gap changes by −17 meV when squeezed and by +16 meV when stretched, so its dE/d ln V is 0.81 eV and its dE/dP is −48.4 meV per GPa.", "A slope of under 1 eV in the volume is within the method's error, so even its sign is unsure.", "The remaining notes are on the crystal's structure and ground state.", "Its volume ends 7% smaller than in the measured structure from which it began. The calculation leaves out thermal and zero-point expansion."]}, "run_times": {"this_property": ["r²SCAN+rVV10 relaxation in a fixed cell, 11 runs (46 atoms, 112 k-points): from 25 s (1 step) to 1.9 min (9 steps) on 16 vCPUs (Intel Xeon), summing to 13 min.", "r²SCAN+rVV10 single point with band energies, 3 runs (46 atoms, 24 k-points): from 9 s (bands at 45 k-points) to 12 s (bands at 29 k-points) on 16 vCPUs, summing to 31 s.", "Together these used 3.6 vCPU-hours."]}}